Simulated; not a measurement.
{"formula": "Sr2Au7Sb", "space_group": "P-4m2", "property": "orbital make-up of the electronic states", "method": {"name": "r²SCAN, with Löwdin's projections of the states", "program": "our DFT code", "known_error": "In our tests on 61 crystals, our DFT code and VASP agreed within 0.05 eV on a centre and 1 point on a share nine times in ten, but another choice of orbitals often changes a share by 10 to 60% of itself, and typically moves a centre by 0.1 eV, or by 0.3 for an early metal's d and 0.7 for a metal's p."}, "notes": ["Our DFT code projects the states on free atoms' orbitals, made orthogonal by Löwdin's method, and our own script averages over energy, so counts and shares are approximate.", "A shell's centre is the mean energy of the middle 80% of its filled states, over all its element's atoms, and its marks are the means around their 10% and 90% points. Its count includes its share of the bonds, so a formally empty shell has one too.", "Energies are from the Fermi level, and states are counted down to −12 eV, or −17 for Sb 5s and Sb 5p. A shell may have gaps between its marks, so its centre is a mean and needn't be a level. Weight in a distant band can pull a mark far out, and the centre too.", "Densities of states are of both spins, and are converged to about 5%, except beside narrow peaks and in dips. Those at the Fermi level are averaged over about 0.1 eV, so beside a steep edge they take in its tail.", "The empty d shell of Sr is projected on for the shares, and not for the counts.", "The d shell of Sr is wide enough to take in part of the neighbours' states, so its weight at the Fermi level can be too high.", "These states are calculated without spin–orbit coupling, which would split Au 5d and Sb 5p."], "caution": "Some of these results are doubtful; see the notes after them.", "structure": {"cell": {"a": 4.289, "c": 12.65}, "sites": [["Sr", "2g", 0, 0.5, 0.2395], ["Au", "1a", 0, 0, 0], ["Au", "1b", 0.5, 0.5, 0], ["Au", "1c", 0.5, 0.5, 0.5], ["Au", "2g", 0, 0.5, 0.6495], ["Au", "2g", 0, 0.5, 0.8584], ["Sb", "1d", 0, 0, 0.5]], "relaxed_in": "r²SCAN", "starting_structure": "a calculated one from the Alexandria database"}, "values": {"filled_shells": {"Au 5d": {"electrons_per_atom": 9.8, "centre_eV": -4.43, "lower_mark_eV": -5.9, "upper_mark_eV": -2.7}, "Sb 5s": {"electrons_per_atom": 1.8, "centre_eV": -9.45, "lower_mark_eV": -11.1, "upper_mark_eV": -2.7}, "Sb 5p": {"electrons_per_atom": 3.8, "centre_eV": -3.47, "lower_mark_eV": -6.6, "upper_mark_eV": -0.6}}, "states_at_the_fermi_level_per_eV_per_atom": 0.28, "mean_states_per_eV_per_atom_in_ranges_from_the_fermi_level": {"−1.5 to 0 eV": 0.31, "−0.3 to 0 eV": 0.25, "0 to 0.3 eV": 0.35, "0 to 1.5 eV": 0.38}, "shares_at_the_fermi_level_percent": {"Sr 4d": 18, "Au 5d": 17, "Sb 5p": 15, "Sb 5s": 2, "the rest": 48}, "states_at_the_fermi_level_per_eV_per_atom_of_its_element": {"Sr 4d": 0.26, "Au 5d": 0.07, "Sb 5s": 0.043, "Sb 5p": 0.42}}, "ground_state": {"method": "r²SCAN", "program": "our DFT code", "energy_above_hull_meV_per_atom": 88, "magnetic_order": "none"}, "notes_on_the_results": {"notes": ["Within 1.5 eV of the Fermi level the density of states, per eV and atom and averaged over about 0.1 eV, is highest (0.44) at +1.00 eV. Within 1.5 eV of the Fermi level it is lowest (0.24) at −0.20 eV.", "The rest of the states lies in shells that aren't named, such as most elements' outer s, or in no orbital, as between the atoms. At the Fermi level it is so large that the named shells are a poor description. Most metals' empty p shells aren't projected on, so their neighbours' counts and shares take in part of that weight."]}, "run_times": {"this_property": ["Our DFT code, r²SCAN single point with density of states, 2 runs (10 atoms, 192 k-points, 1,350-point k-mesh for the density of states): 24 to 62 s each on 16 vCPUs.", "Of these, the runs added for the analysis of the shells (methods run: r²SCAN) used 6.4 vCPU-minutes.", "Of these, the runs added for the analysis of the Fermi level (methods run: r²SCAN) used 17 vCPU-minutes.", "A calculation may also rest on runs that weren't added for it."]}}